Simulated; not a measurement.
{"formula": "C10H9CuN2O8", "space_group": "P-1", "property": "relaxed structure and formation energy", "method": {"name": "r²SCAN+rVV10", "program": "dft", "known_error": "On molecular and organic crystals with hydrogen in our tests, none with a Hubbard U, it put 14 formation energies 0.1 eV per atom below their measured enthalpies, and made volumes 5% too small, on average. Its competing phases and elements may have used any of our builds. Put on one zero, their energies agreed within 0.13 meV per atom in nine of ten, but about one magnetic run in fifty ended in another state."}, "notes": ["The hull is built from a list of measured and predicted phases of these elements, in the same method. Most of those were relaxed by a learned potential and then loosely by DFT, which in a few left the potential's cell as it was.", "In our tests the cohesive energies of 22 transition metals missed by 0.4 eV per atom on average, and a compound carries its elements' errors in proportion.", "The formation energy leaves out zero-point energy, which matters with so much hydrogen, and in our tests those of compounds rich in N–H bonds lay 0.06 to 0.19 eV per atom below their measured enthalpies.", "The cohesive energy is relative to free atoms, and not to free molecules.", "An organic compound can lie far above the hull and still keep, since its bonds change only over high barriers.", "The groups are judged by their atoms' distances, and leave out bonds to metals.", "A label such as N1 counts that element's sites, in the structure's order.", "The formation energy is relative to N₂ molecules, H₂ molecules, fcc Cu, graphite and O₂ molecules.", "Our list of phases has no other structure of this formula, so none was compared.", "r²SCAN binds monovalent Cu in oxides too weakly against divalent Cu and the metal, by about 0.1 eV for each Cu atom in our test against measurement. So it makes Cu₂O unstable against CuO and Cu, though the real one is stable.", "r²SCAN+rVV10 puts Cu's and Ag's filled d levels too high, so such a compound's gap is typically 0.6 to 1.1 eV too narrow, and can close."], "values": {"formation_energy_eV_per_atom": -0.588, "energy_above_hull_meV_per_atom": 172, "cohesive_energy_eV_per_atom": 5.08, "band_gap_eV": 0.98, "gap_is_direct": true, "least_direct_gap_eV": 0.98, "density_g_per_cm3": 2.14, "volume_Å3_per_atom": 9.03, "magnetic_order": "none", "covalent_groups_of_non_metals_per_formula_unit": {"C10H5N2O6": 1, "H2O": 2}, "dimensions_of_bonding": 0, "is_polar": false, "nearest_neighbours_Å": {"H–O": 0.97, "N–H": 1.03, "H–C": 1.08, "C–O": 1.22, "N–C": 1.33, "C–C": 1.38, "Cu–O": 1.85}, "neighbours": {"N1": "1 H at 1.03 Å, 1 C at 1.34 Å and 1 N at 1.38 Å (C–N–N 127°)", "N2": "1 C at 1.33 Å, 1 N at 1.38 Å (C–N–N 118°) and 1 Cu at 1.87 Å", "H1 and H9": "1 C at 1.08 Å", "H2": "1 N at 1.03 Å, facing 1 O at 1.87 Å (N–H···O 143°)", "H3, H7 and H8": "1 O at 0.98 to 1.03 Å, facing 1 O at 1.51 to 1.74 Å (O–H···O 168 to 176°)", "H4 and H5": "1 O at 0.97 Å, facing 1 O at 2.08 Å (O–H···O 151 to 153°)", "H6": "1 O at 0.98 Å, facing 1 O at 1.80 Å (O–H···O 172°)", "Cu": "2 O at 1.85 and 2.44 Å, 1 N at 1.87 Å and 1 Cu at 2.58 Å [CuO₂N, flat, with angles of 88, 101 and 170°]", "C1, C5, C6 and C10": "3 C at 1.38 to 1.49 Å", "C2 and C9": "1 H at 1.08 Å and 2 C at 1.38 to 1.40 Å (C–C–C 120°)", "C3 and C4": "1 O at 1.26 to 1.27 Å, 1 N at 1.33 to 1.34 Å and 1 C at 1.45 Å", "C7 and C8": "2 O at 1.22 to 1.32 Å (124 to 125° apart) and 1 C at 1.49 Å", "O1 and O7": "1 H at 1.02 to 1.03 Å and 1 C at 1.32 Å", "O2": "2 H at 0.97 and 0.98 Å (104° apart)", "O3": "2 H at 0.97 and 0.98 Å (105° apart) and 1 Cu at 2.44 Å", "O4, O6 and O8": "1 C at 1.22 to 1.26 Å", "O5": "1 C at 1.27 Å and 1 Cu at 1.85 Å (C–O–Cu 125°)"}, "lowest_mixture_of_other_formulas": [{"formula": "NH4HCO3", "space_group": "Pccn", "share_of_atoms": 0.583, "formation_energy_eV_per_atom": -0.965, "structure_is_from": "the Materials Project"}, {"formula": "C", "share_of_atoms": 0.225}, {"formula": "CO2", "space_group": "Pa-3", "share_of_atoms": 0.125, "formation_energy_eV_per_atom": -1.384, "structure_is_from": "the Materials Project"}, {"formula": "C3H3O3N3", "space_group": "C2/c", "share_of_atoms": 0.033, "formation_energy_eV_per_atom": -0.711, "structure_is_from": "the Materials Project"}, {"formula": "Cu", "share_of_atoms": 0.033}], "energy_above_that_mixture_meV_per_atom": 172}, "structure": {"cell": {"a": 6.457, "b": 9.542, "c": 9.343, "alpha": 96.79, "beta": 107.1, "gamma": 94.92}, "sites": [["N", "2i", 0.028, 0.1634, 0.2014], ["N", "2i", 0.1561, 0.9327, 0.8683], ["H", "2i", 0.0461, 0.3365, 0.8813], ["H", "2i", -0.0087, 0.2658, 0.1988], ["H", "2i", 0.0044, 0.2064, 0.517], ["H", "2i", 0.172, 0.6145, 0.4935], ["H", "2i", 0.2698, 0.571, 0.7902], ["H", "2i", 0.2704, 0.5688, 0.9555], ["H", "2i", 0.3336, 0.7382, 0.5998], ["H", "2i", 0.3272, 0.3854, 0.3432], ["H", "2i", 0.393, 0.9818, 0.6269], ["Cu", "2i", 0.423, 0.8678, 0.9546], ["C", "2i", 0.0765, 0.8844, 0.1874], ["C", "2i", 0.0972, 0.7396, 0.1762], ["C", "2i", 0.1359, 0.071, 0.8771], ["C", "2i", 0.2301, 0.1346, 0.268], ["C", "2i", 0.2598, 0.9853, 0.2599], ["C", "2i", 0.2984, 0.6965, 0.2385], ["C", "2i", 0.3009, 0.2568, 0.6343], ["C", "2i", 0.3064, 0.5399, 0.227], ["C", "2i", 0.4642, 0.9407, 0.3197], ["C", "2i", 0.4845, 0.7965, 0.3093], ["O", "2i", 0.1381, 0.1572, 0.5587], ["O", "2i", 0.1778, 0.7019, 0.5599], ["O", "2i", 0.2356, 0.6256, 0.8725], ["O", "2i", 0.2798, 0.3828, 0.6572], ["O", "2i", 0.2983, 0.1663, 0.9416], ["O", "2i", 0.2984, 0.4667, 0.1088], ["O", "2i", 0.3024, 0.4905, 0.3518], ["O", "2i", 0.3824, 0.2342, 0.334]], "relaxed_in": "r²SCAN+rVV10", "before_relaxation": {"source": "a measured one from the Crystallography Open Database", "space_group": "P-1", "cell": {"a": 6.623, "b": 9.657, "c": 9.752, "alpha": 95.92, "beta": 108.9, "gamma": 94.26}, "sites": [["N", "2i", 0.0244, 0.1618, 0.2013], ["N", "2i", 0.1594, 0.9342, 0.8705], ["H", "2i", 0.0154, 0.3217, 0.8731], ["H", "2i", 0.016, 0.257, 0.195], ["H", "2i", 0.0363, 0.1898, 0.5234], ["H", "2i", 0.164, 0.618, 0.517], ["H", "2i", 0.2357, 0.6048, 0.7838], ["H", "2i", 0.2627, 0.5497, 0.9133], ["H", "2i", 0.317, 0.74, 0.605], ["H", "2i", 0.3411, 0.4121, 0.3409], ["H", "2i", 0.4225, 0.9943, 0.637], ["Cu", "2i", 0.4263, 0.867, 0.9563], ["C", "2i", 0.0772, 0.886, 0.1863], ["C", "2i", 0.1029, 0.7439, 0.1761], ["C", "2i", 0.133, 0.0688, 0.8777], ["C", "2i", 0.2243, 0.1339, 0.2657], ["C", "2i", 0.2573, 0.9836, 0.2573], ["C", "2i", 0.3002, 0.6994, 0.2376], ["C", "2i", 0.3025, 0.2532, 0.6348], ["C", "2i", 0.3112, 0.5436, 0.2249], ["C", "2i", 0.4586, 0.9397, 0.3167], ["C", "2i", 0.4834, 0.7988, 0.3075], ["O", "2i", 0.1463, 0.1542, 0.5609], ["O", "2i", 0.1858, 0.7078, 0.5553], ["O", "2i", 0.2365, 0.6224, 0.8712], ["O", "2i", 0.2757, 0.3759, 0.6553], ["O", "2i", 0.2922, 0.1626, 0.9435], ["O", "2i", 0.3013, 0.4745, 0.1138], ["O", "2i", 0.3127, 0.4933, 0.3455], ["O", "2i", 0.3728, 0.2295, 0.3302]]}}, "measured": ["The calculation began from the structure of COD 7215032 (Yu et al., CrystEngComm, 2012, doi:10.1039/c2ce06730g)."], "notes_on_the_results": {"notes": ["DFT reaches this structure both by itself and after a learned potential has taken the relaxation's first steps. No distortion of lower symmetry was looked for, except any that an order of spins or orbitals brings, so the crystal may be unstable against one.", "Its volume ends 7% smaller than in the measured structure from which it began. The calculation leaves out thermal and zero-point expansion.", "The strongest bonds, judged by their lengths, form separate Cu₂C₂₀O₁₄N₄H₁₄ and H₂O groups, and the shortest contact between those is H–O at 1.51 Å. That joins two of one kind of part, and not parts of different kinds. Between atoms other than H it is O–O at 2.54 Å.", "No lower state came from starting with parallel or opposed spins.", "The band gap is direct, at the zone-boundary point k = (−0.5, 0.5, 0.5). The conduction bands are as low at a point near k = (−0.45, 0.46, 0.22), to within 0.01 eV. Here k is in the reciprocal axes of the conventional cell."]}, "run_times": {"relaxation_and_ground_state": ["The learned potential PET-MAD, first guess at the structure, which DFT may not use (60 atoms): 38 s on 4 vCPUs (AMD EPYC).", "r²SCAN+rVV10 single point, 6 runs (60 atoms): from 11 s (24 k-points, spin-polarised) to 37 s (24 k-points, spin-polarised, light settings) on 16 vCPUs, summing to 2.2 min.", "r²SCAN+rVV10 relaxation, 4 runs (60 atoms): from 8 s (24 k-points, 2 steps) to 43 s (40 k-points, 14 steps) on 16 vCPUs (AMD EPYC), summing to 84 s.", "r²SCAN+rVV10 single point with band energies, 2 runs (60 atoms, 48 k-points): 49 s (bands at 55 k-points) and 62 s (bands at 179 k-points) on 16 vCPUs (Intel Xeon).", "Together these used 90 vCPU-minutes."]}}